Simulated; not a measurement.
{"formula": "Tl2Hg2PaI6", "space_group": "C2/m", "property": "electric field gradients and quadrupole couplings", "method": {"name": "r²SCAN+rVV10", "program": "dft", "known_error": "These runs use the DFT code's usual PAW data, as the ground state did."}, "notes": ["The gradients are for atoms at rest. Vzz is the tensor's principal value of largest size. A coupling is the size of eQVzz/h, for the isotope's tabulated quadrupole moment Q (Stone, IAEA, INDC(NDS)-0833, 2021). A site's number counts its element's sites in the structure's order.", "Spin–orbit coupling is left out, which can move the gradients at and beside Tl, Hg, Pa and I. In our tests it moved some heavy elements' by next to nothing, and Bi's in Bi₂Se₃ by over half.", "We haven't compared a gradient at Tl and Hg with measurement, so the known error doesn't cover it.", "The gradients are those of the magnetic state, whose order, uneven filling of the orbitals or slight distortion can give a site a gradient or an asymmetry that the structure's symmetry forbids. Where it makes a site's atoms differ, the largest is given. An NQR line leaves out the hyperfine field of that order, which would split it.", "The remaining notes are on the crystal's structure and ground state.", "Few compounds of Pa have been made, so a missing competing phase is likelier than usual.", "A partly filled 5f shell has several states in r²SCAN, and a calculation can end in one that is up to 0.1 eV per atom above the lowest, with another gap and another ranking of the magnetic orders.", "r²SCAN puts the filled 5f levels of protactinium too high and the empty ones too low, so the real gap may be much wider than r²SCAN's, as it was by 1.5 to 2 eV in our tests of three dioxides.", "With spin–orbit coupling a gap in r²SCAN+rVV10 is usually too narrow, so it needn't be nearer the real one than the gap without.", "r²SCAN+rVV10 can choose the wrong magnetic order, or give one to a crystal that really has none."], "caution": "Some of these results are doubtful; see the notes after them.", "structure": {"cell": {"a": 7.621, "b": 16.087, "c": 8.854, "beta": 119.65}, "sites": [["Tl", "4g", 0, 0.321, 0], ["Hg", "4h", 0, 0.1777, 0.5], ["Pa", "2a", 0, 0, 0], ["I", "4i", 0.2183, 0, 0.7914], ["I", "8j", 0.2728, 0.1349, 0.2407]], "relaxed_in": "r²SCAN+rVV10", "starting_structure": "a calculated one from the Alexandria database"}, "values": {"sites": {"Tl": {"Vzz_1e21_V_per_m2": 8.46, "asymmetry": 0.62}, "Hg": {"Vzz_1e21_V_per_m2": -3.43, "asymmetry": 0.84, "Vzz_axis": "along b", "isotope": "201Hg", "quadrupole_coupling_size_MHz": 32.1, "highest_NQR_line_MHz": 17.9}, "Pa": {"Vzz_1e21_V_per_m2": null}, "I1": {"Vzz_1e21_V_per_m2": -9.04, "asymmetry": 0.29, "isotope": "127I", "quadrupole_coupling_size_MHz": 150, "highest_NQR_line_MHz": 44.4}, "I2": {"Vzz_1e21_V_per_m2": -7.0, "asymmetry": 0.98, "isotope": "127I", "quadrupole_coupling_size_MHz": 117, "highest_NQR_line_MHz": 30.9}}}, "ground_state": {"method": "r²SCAN+rVV10", "program": "dft", "energy_above_hull_meV_per_atom": 103, "magnetic_order": "antiferromagnetic", "kind_of_order_is_decided_in_this_method": false}, "notes_on_the_results": {"notes": ["In 10²¹ V/m², Vzz comes out as +4.46 (asymmetry 0.40) at Pa. That isn't given as a value, since the f shell may be partly filled, and this calculation can't be relied on for which of its orbitals are filled.", "Where the asymmetry is near 1, Vzz's sign and axis say little.", "The remaining notes are on the crystal's structure and ground state.", "The crystal's relaxation moved far from the starting structure.", "The crystal's strongest bonds, judged by their lengths, formed layers before its relaxation, and now form a three-dimensional network.", "The ground state's moments on protactinium are the spins alone, without the orbital moments that spin–orbit coupling brings. The real moments on protactinium, and their order, may be quite different, or they may vanish.", "The magnetic order is undecided, since the lowest states are too close to rank with confidence. The spins lie 7.6 Å or more apart and hardly couple, so they would be paramagnetic at all but the lowest temperatures.", "The ground state's band edges weren't searched for again with spin–orbit coupling, so its gap with that may be too wide."]}, "run_times": {"this_property": ["r²SCAN+rVV10 single point with electric field gradients (22 atoms, 48 k-points, spin-polarised): 2.2 min on 16 vCPUs (Intel Xeon)."]}}